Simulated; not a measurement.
{"reaction": "Sn(OMe)2 → Sn(OMe) + OMe", "what": "Loss of OMe from dimethoxotin as a radical, in the gas", "ligands": {"OMe": "methoxo"}, "about": "Each species is calculated as one uncharged molecule in vacuum, in its lowest form found, whatever its form in a real solid, liquid or vapour. Molecules are chosen to fill series, and some have never been made.", "series": ["Loss of OMe from M(OMe)2 as a radical, in the gas", "Loss of X from SnX2 as a radical, in the gas"], "method": {"program": "The DFT code, in Gaussian basis sets, with all electrons and scalar relativity (X2C).", "structures": "Shapes, conformers and spins were searched with the learned potential OrbMol-v2. The lowest few of each spin were then relaxed in PBE0-D3(BJ), which also gave the harmonic vibrations. That used x2c-TZVPPall on C and H, and the energies' basis on other atoms.", "energies": "Single points on those structures, each with a search for lower electronic states, in x2c-TZVPPall (quadruple zeta from K on) with added diffuse functions, and with no counterpoise correction. Open shells are unrestricted, and so is a singlet where that lowers it. Each species has the spin that is lowest in ωB97M-V, which is the main method. ωB97M(2) is a double hybrid.", "CCSD(T)": "On restricted Hartree–Fock orbitals, in x2c-TZVPPall, plus MP2's change on going to x2c-QZVPPall with added diffuse functions. Hf to Hg instead have cc-pwCVTZ-PP and cc-pwCVQZ-PP, with core potentials. The valence is correlated, with any shells just under it, and the rest is frozen. It isn't extrapolated to a complete basis.", "thermal_terms": "An ideal gas at 1 bar, of rigid rotors with PBE0-D3(BJ)'s unscaled harmonic vibrations. The entropy of modes under about 100 cm⁻¹ is damped by Grimme's formula. Only one conformer counts, so entropies and free energies of floppy molecules are rough. All the methods share these terms, and the spin–orbit shift.", "charges_and_bond_orders": "Intrinsic charges and spin populations come from the DFT code's own form of intrinsic atomic orbitals, and bond orders are Wiberg–Mayer indices in similar orbitals.", "spin_orbit_coupling": "Its shift is that of self-consistent two-component PBE0, in a triple-zeta basis with spin–orbit core potentials on heavy atoms. A light degenerate radical has its first-order lowering instead, and a free F, Cl or Br atom has its hydride's shift plus that lowering (an atom's from the DFT code's built-in PBE atom)."}, "check_against_measurements": "This reaction counts as unchecked, as the check had too few cases like it. On 36 measured main-group bond enthalpies (nearly all to H, halogens or alkyls, and none of them to Ga or In), ωB97M-V is off by a mean of 10 kJ/mol (3.1%), and passes the marks that were set beforehand.", "check_of_the_search": "Of 139 random reactions that were searched again, with 2.5 times the effort and other random starts, 0 of 263 species and 2 of 32 saddles came out over 4 kJ/mol lower. The largest fall in a barrier was 41 kJ/mol (13%). The reaction enthalpies moved by a mean of 0.1 kJ/mol (0.04%). That leaves out 1 whose repeat hadn't ended.", "products_less_reactants": {"enthalpy_at_298_K_kJ_per_mol": {"ωB97M-V": 335.8, "PBE0-D3(BJ)": 322.8, "r²SCAN-D4": 325.0, "ωB97M(2)": 346.4, "CCSD(T)": 345.6}, "agreement": "The 5 values agree on its sign. They span 24 kJ/mol, or 7% of ωB97M-V's.", "its_parts_kJ_per_mol": {"ωB97M-V electronic energy": 356.1, "spin–orbit shift": -7.6, "PBE0-D3(BJ) zero-point energy": -14.1, "heating to 298 K": 1.4}, "PBE0-D3(BJ)_entropy_at_298_K_J_per_mol_K": 159, "ωB97M-V_Gibbs_energy_at_1_bar_kJ_per_mol": {"298 K": 288, "500 K": 255, "700 K": 221}, "D3(BJ)_dispersion's_part_of_PBE0's_value_kJ_per_mol": 6.9}, "the_broken_bond_in_PBE0-D3(BJ)": {"ligand": "OMe", "distances_Å": {"Sn–O": 1.986}, "bond_order": 0.81, "relaxed_force_constant_N_per_m": 283, "ligand's_intrinsic_charge_e": -0.49, "ligand's_Bader_charge_e": -0.66, "electronic_energy_to_part_the_unrelaxed_fragments_kJ_per_mol": 348, "their_relaxation_afterwards_kJ_per_mol": {"the rest": 0, "the ligand": -5}}, "ceilings_on_the_rate": {"method": "A rough ceiling, as no path was searched: the equilibrium constant, times the rate at which the two products would rejoin if every collision of hard spheres 5 Å across did so, and at most kT/h. A barrier to rejoining, a change of spin or the need to line up makes the real rate lower, perhaps by powers of ten. It's the forward rate alone, in the high-pressure limit, so a small molecule at a reactor's pressure can be far slower, and a surface far faster. The rates aren't checked against measurements, and an error of 10 kJ/mol changes one 8-fold at 300 °C. The methods share their entropies, whose error can be tenfold too, and isn't in the spread.", "200 °C": {"log10_of_the_rate_per_s": {"ωB97M-V": -18.7, "PBE0-D3(BJ)": -17.3, "r²SCAN-D4": -17.5, "ωB97M(2)": -19.9, "CCSD(T)": -19.8}, "spread_across_methods_in_powers_of_ten": 2.6, "in_ωB97M-V": {"set_by": "the products' parting", "ΔH_kJ_per_mol": 334, "log10_of_the_prefactor_of_exp(−ΔH/RT)_per_s": 18.2}}, "300 °C": {"log10_of_the_rate_per_s": {"ωB97M-V": -12.2, "PBE0-D3(BJ)": -11.1, "r²SCAN-D4": -11.3, "ωB97M(2)": -13.2, "CCSD(T)": -13.1}, "spread_across_methods_in_powers_of_ten": 2.2, "in_ωB97M-V": {"set_by": "the products' parting", "ΔH_kJ_per_mol": 333, "log10_of_the_prefactor_of_exp(−ΔH/RT)_per_s": 18.1}}, "400 °C": {"log10_of_the_rate_per_s": {"ωB97M-V": -7.7, "PBE0-D3(BJ)": -6.7, "r²SCAN-D4": -6.9, "ωB97M(2)": -8.5, "CCSD(T)": -8.5}, "spread_across_methods_in_powers_of_ten": 1.8, "in_ωB97M-V": {"set_by": "the products' parting", "ΔH_kJ_per_mol": 332, "log10_of_the_prefactor_of_exp(−ΔH/RT)_per_s": 18.1}}}, "species": [{"species": "Sn(OMe)2", "name": "dimethoxotin", "formula": "C2H6O2Sn", "spin": "singlet", "spins_tried": ["singlet", "triplet"], "starts_relaxed": {"by the learned potential": 38, "by DFT, until clearly higher": 3}, "in_PBE0-D3(BJ)": {"bonds_to_the_centre": [{"ligand": "OMe", "count": 1, "distances_Å": {"Sn–O": 1.964}, "bond_order": 0.88, "relaxed_force_constant_N_per_m": 308, "ligand's_intrinsic_charge_e": -0.47}, {"ligand": "OMe", "count": 1, "distances_Å": {"Sn–O": 1.986}, "bond_order": 0.81, "relaxed_force_constant_N_per_m": 283, "ligand's_intrinsic_charge_e": -0.49}], "angles_degrees": {"O–Sn–O": [95]}, "centre's_charge_e": {"intrinsic": 0.96, "Bader": 1.31}, "dipole_moment_D": 1.76, "highest_filled_level_eV": -7.3, "orbital_gap_eV": 5.33, "zero_point_energy_kJ_per_mol": 216.4, "entropy_at_298_K_J_per_mol_K": 377, "strongest_harmonic_infrared_bands_[cm⁻¹,km/mol]": [[516, 114], [1107, 282], [1124, 176], [2974, 115], [3011, 98]], "atoms_Å": "Sn 0.000 0.000 0.000; C 1.277 2.734 -0.376; O 0.556 1.649 -0.910; H 1.536 2.589 0.677; H 0.683 3.649 -0.466; H 2.201 2.876 -0.945; C 0.763 -0.305 2.898; O 0.801 0.494 1.749; H 0.232 -1.257 2.752; H 1.780 -0.544 3.227; H 0.264 0.228 3.714"}}, {"species": "Sn(OMe)", "name": "methoxotin", "formula": "CH3OSn", "spin": "doublet", "⟨S²⟩_in_ωB97M-V": 0.753, "spins_tried": ["doublet", "quartet"], "starts_relaxed": {"by the learned potential": 50, "by DFT, until clearly higher": 6}, "in_PBE0-D3(BJ)": {"bonds_to_the_centre": [{"ligand": "OMe", "count": 1, "distances_Å": {"Sn–O": 1.975}, "bond_order": 0.93, "relaxed_force_constant_N_per_m": 300, "ligand's_intrinsic_charge_e": -0.46}], "centre's_charge_e": {"intrinsic": 0.46, "Bader": 0.65}, "centre's_intrinsic_spin_population": 0.99, "dipole_moment_D": 1.11, "highest_filled_level_eV": -4.62, "orbital_gap_eV": 2.07, "zero_point_energy_kJ_per_mol": 106.8, "entropy_at_298_K_J_per_mol_K": 303, "strongest_harmonic_infrared_bands_[cm⁻¹,km/mol]": [[526, 81], [1112, 213], [2990, 99], [3057, 39], [3073, 34]], "atoms_Å": "Sn 0.000 0.000 0.000; C 2.562 0.547 1.539; O 1.756 0.802 0.419; H 2.734 1.476 2.092; H 3.536 0.163 1.217; H 2.117 -0.183 2.227"}}, {"species": "OMe", "name": "methoxyl radical", "formula": "CH3O", "smiles": "C[O]", "spin": "doublet", "⟨S²⟩_in_ωB97M-V": 0.754}], "run_times": ["search over shapes, conformers and spins, with the learned potential OrbMol-v2, 3 runs (5 to 11 atoms): 16 to 59 s each on 4 vCPUs (AMD EPYC).", "PBE0-D3(BJ) relaxations and vibrations, in the DFT code, 3 runs (5 to 11 atoms): 26 to 415 s each on 4 vCPUs (AMD EPYC).", "single points in four functionals, with PBE0's charges and bond orders, in the DFT code, 3 runs (5 to 11 atoms): 17 to 106 s each on 4 vCPUs (AMD EPYC).", "PBE0 single points without and with spin–orbit coupling, in the DFT code, 3 runs (5 to 11 atoms): 7 to 27 s each on 4 vCPUs (AMD EPYC).", "CCSD(T) in a triple-zeta basis, and MP2 in a quadruple-zeta one, in the DFT code (11 atoms): 51 s on 16 vCPUs (AMD EPYC).", "CCSD(T) in a triple-zeta basis, and MP2 in a quadruple-zeta one, in the DFT code (6 atoms): 84 s on 8 vCPUs (AMD EPYC).", "CCSD(T) in a triple-zeta basis, and MP2 in a quadruple-zeta one, in the DFT code (5 atoms): 16 s on 4 vCPUs (AMD EPYC).", "PBE0-D3(BJ) single points of the two unrelaxed fragments, in the DFT code (6 atoms): 14 s on 4 vCPUs (AMD EPYC)."]}